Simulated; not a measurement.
{"formula": "Cs2PdCl2F4", "space_group": "I4/mmm", "property": "band gap", "method": {"name": "HSE06, without phonons or spin–orbit coupling, but for the values that name the coupling", "program": "dft", "known_error": "We have no test on such crystals, and in our tests on nine compounds of Pd, Pt or Ir without moments, none an oxide, fluoride or chloride, HSE06 missed the measured gap by 0.3 eV on average, either way."}, "notes": ["If this gap lies between the filled and the empty d levels of Pd, excitations within that shell can absorb light far below it.", "Coordinates of k are in the reciprocal axes of the conventional cell."], "values": {"band_gap_eV": 2.93, "gap_type": "indirect, but nearly direct", "valence_top_at": "Γ", "conduction_bottom_at": "zone-boundary point k = (0, 0, 1)", "least_direct_gap_eV": 2.95, "least_direct_gap_at": "zone-boundary point k = (0, 0, 1)", "band_gap_with_spin_orbit_eV": 2.85}, "structure": {"cell": {"a": 7.044, "c": 8.231}, "sites": [["Cs", "4d", 0, 0.5, 0.25], ["Pd", "2a", 0, 0, 0], ["Cl", "4e", 0, 0, 0.2812], ["F", "8h", 0.194, 0.194, 0]], "relaxed_in": "r²SCAN", "starting_structure": "a calculated one, made by putting other elements into a structure from the Materials Project or the Crystallography Open Database and relaxing it with the learned potential PET-OMat"}, "ground_state": {"method": "r²SCAN", "program": "dft", "energy_above_hull_meV_per_atom": 21, "band_gap_eV": 1.83, "magnetic_order": "none"}, "notes_on_the_results": {"notes": ["The gap with spin–orbit coupling is HSE06's, less the 0.08 eV that the coupling takes from the gap in r²SCAN on this structure."]}, "run_times": {"this_property": ["HSE06 single point with band energies (9 atoms, 75 k-points, bands at 5 k-points): 15 s on 16 vCPUs (Intel Xeon).", "r²SCAN+SOC single point with band energies (9 atoms, 75 k-points, with a search for the band edges over many further k-points): 10 s on 16 vCPUs (Intel Xeon).", "Together these used 6.7 vCPU-minutes.", "Of these, the runs added for a study of the band edges with spin–orbit coupling (methods run: r²SCAN+SOC) used 2.7 vCPU-minutes.", "A calculation may also rest on runs that weren't added for it."]}}